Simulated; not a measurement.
{"title": "HF splitting its H–F bond, from starts over SnF₂ and O, on bare rutile SnO₂(110) (after 2 HF)", "sort": "a cation's further halogenation", "process": "chemical etching, by neutral molecules or atoms in a vacuum, with no ions, light or solvent", "equation": "*SnF₂ + HF(g) → *SnF₂–F + H (on 1 O)", "notation": "A star marks an atom that is bound to the rest of the solid, a dot a dangling bond, and (g) one molecule or atom in the gas. A cation is written with every halogen that touches it, shared ones included, and without its other anions, so that isn't its valence.", "surface": "bare rutile SnO₂(110). The surface had already been through *Sn + *O + HF(g) → *Sn–F + *O–H. Then came *SnF + *O + HF(g) → *SnF–F + *O–H. Each earlier step gave the lowest such product that a search found, whatever its barrier.", "molecules": ["HF, hydrogen fluoride"], "series": [{"series": "A molecule parts over two of the surface's atoms (the etchant: HF; the proton's relay: none; the earlier steps: 2 × HF on one cation; the atoms to which its halves are drawn: a cation and O)", "what_changes": "the surface and its site", "here": "bare rutile SnO₂(110); Sn and O"}, {"series": "A molecule parts over two of the surface's atoms (the etchant: HF; the proton's relay: none; the surface: bare rutile SnO₂(110); the atoms to which its halves are drawn: Sn and O; the earlier steps' gas: HF)", "what_changes": "the number of earlier steps on that atom", "here": "2"}, {"series": "A molecule parts over two of the surface's atoms (the etchant: HX; the proton's relay: none; the surface: bare rutile SnO₂(110); the earlier steps: 2 × HX on one Sn; the atoms to which its halves are drawn: Sn and O)", "what_changes": "the halogen X", "here": "F"}], "method": {"slab": "The slab was cut from the bulk crystal, with 4 trilayers, of which the lowest 2 are held. Its back is bare and relaxed. For this record DFT relaxed all but the 72 held atoms of the slab's 148 (Sn₄₈H₂O₉₆F₂), in a periodic cell of 11.71 by 11.71 Å at 70° (1.29 nm²) that is 27.5 Å high. The cell's sides and the held atoms' places were set beforehand, with our DFT code, another plane-wave PAW code.", "dft": "Plane-wave PAW DFT in VASP 6.6.1, with a cutoff of 500 eV, the Γ point alone, Gaussian smearing of 0.01 eV and a dipole correction. Each gas is one molecule in a box, at the same cutoff. The PAW datasets are VASP's F_GW_new, H_GW, O_GW_new and Sn_d, whose projectors are applied in real space on slabs. Structures were converged on r²SCAN+rVV10's own forces, to 0.03 eV/Å unless a doubt says otherwise, by our optimiser, in which a learned potential only chooses the next point. Each energy is then a single point from a fresh start, with its total moment held at a whole number. Where a closed shell on a slab had orbitals that polarise easily, or a narrow gap, a start with opposed moments was tried too, and a triplet if that won, if the gap was narrow or, in r²SCAN+rVV10, if one atom had filled and empty levels close together. A molecule with a small gap was tried at other total moments. Other methods began from r²SCAN+rVV10's moments, and on a slab kept an open shell's total. The lowest state is given, and that search can miss a lower one. The values in HSE06-D3(BJ), rev-vdW-DF2 and RPBE are such single points on r²SCAN+rVV10's structures, and not those methods' own minima or saddles. RPBE has no dispersion term, so can put a state that dispersion binds, as it does a large adsorbed molecule, far too high. Short launches in RPBE start each run, seed its spins, and print the charges of r²SCAN+rVV10's orbitals, which they then hold still. Their energies and forces, of which VASP can warn, aren't used. HSE06's exact exchange is on VASP's coarser grid (PRECFOCK = Fast), which by an estimate puts about 1% of such cases off by 0.02 to 0.05 eV, or over 10% of a small value.", "search": "Paths were searched with the potential PET-MAD (PET-MAD-S 1.6, learned from r²SCAN without spin), with D3(BJ) added. From 5 choices of reacting atoms it relaxed 240 poses with the bonds half made, tried to climb from 7 of them to saddles, and drove the bonds from 78 other starts, and found 0 paths. A path, or another reaction altogether, may exist. Beside those counts, a second search from 24 new starts, with another learned potential, offered DFT no further path.", "zero_point_terms": "They are harmonic, from the vibrations of 6 atoms at and around the reacting bonds, with all the others held. DFT's are from central differences of 0.03 Å, which soften the turning of an X–H, so that a free H₂'s or HF's reads up to about 200i cm⁻¹. "}, "known_errors": ["This sort of step hasn't been checked against measurements. Where 17 saddles from the same search were set against experiments, mostly for small molecules on silicon and metals, r²SCAN+rVV10's energy from the gas was off by 0.38 eV on average (70% of their mean size), and too low in 16. These checks, and any counts of repeated searches, are from calculations in our DFT code, another code. The quickest 26 of 28 steps that were searched afresh in both codes had the same sort of outcome, though in one a search found only a part of the path. Their r²SCAN+rVV10 barriers and other energies differed by a mean 0.018 eV (under 2%), and by at most 0.05 eV but for two reaction energies (0.13 and 0.28 eV), whose searches probably found different products. The other 2 weren't compared.", "In a random 44 steps with a whole barrier, a harder search from another seed moved that by a mean 0.04 eV (3%), and lowered no highest saddle by over 0.05 eV, but in two it found only a barrier 0.3 or 0.5 eV (5 or 48%) higher. Of eight with a partial or stray path, it lowered one by 1.05 eV (75% of those barriers' mean). Of 11 with no barrier, it gave a saddle in one. ", "Energies are electronic ones, extrapolated to no smearing, with no zero-point, thermal or entropy terms and no spin–orbit coupling. They hold for this slab and coverage, and the slab's size wasn't varied for this case.", "A surface that earlier steps prepared may not be in its lowest form. "], "doubts": ["Binding on this face changes with the number of layers. On the bare slab, split water is bound about 0.1 eV (6%) more weakly than with five or six."], "reacting_bonds": {"mechanism_searched": "The molecule's F goes to Sn. Its H is drawn towards O, but may end elsewhere.", "where_the_product's_search_began": "over two bonded atoms", "bonds_to_form": ["Sn115–F149"], "bonds_to_break": ["F149–H150"], "pairs_that_the_search_drew_together": ["O103–H150"], "bonds_free_to_break_or_stay": ["Sn115–O103"]}, "outcome": "No path for this step was found, so the barrier is unknown. The search ended thus: “The search with the potential found no path.” The product is the lowest that a separate search with the potential found, relaxed by DFT.", "values": [{"quantity": "barrier", "definition": "No path was found.", "eV": null}, {"quantity": "reaction energy", "definition": "The energy of the surface after the step less that of the reactants apart. It's negative where the step releases energy. In the surface after the step F149 lies 1.8 Å under Sn115, where it may not get directly from the gas. In the surface after the step H150 lies 2.6 Å under Sn115, where it may not get directly from the gas.", "eV": {"r²SCAN+rVV10": 0.41, "HSE06-D3(BJ)": 0.73, "rev-vdW-DF2": 0.33, "RPBE": 0.62}, "agreement": "The slab's 3 methods with dispersion agree on the sign, and span 0.40 eV, or 98% of r²SCAN+rVV10's value. RPBE, without dispersion, has the same sign as r²SCAN+rVV10.", "zero_point_term_to_add_eV": {"r²SCAN+rVV10": 0.13}}], "states": {"about": "All of these are r²SCAN+rVV10's, unless a key names another method. An atom's number is its place in the cell, and a bonded neighbour is any atom within about 1.3 times the sum of the covalent radii, which at a saddle can be a mere contact. Energies count from the surface before the step, with any arriving gas far away. Stiff vibrations are the harmonic ones above 1300 cm⁻¹, of the atoms around the reacting bonds alone. A slab's gap and edges are those of the whole thin slab at its k-points, surface states and underside included, so they aren't the material's own. Where a molecule has no bound empty level, its LUMO is a state of its box. The dipole is the whole cell's, and is positive where its positive end is on top. Bader's charges are from VASP's smooth valence density, in basins that critic2 found, and in tests lay up to 0.23 e from those of our DFT code (about 6% of Si's, and 10% of H's). ", "in_order": [{"state": "the surface before the step", "is": "a minimum", "lengths_Å": {"Sn115–O103": 2.52}, "bonded_neighbours_Å": {"O103": "Sn85 2.06, Sn90 2.06, Sn115 2.52", "Sn115": "F147 2.03, F145 2.03, O138 2.11, O127 2.11, O133 2.11, O132 2.11, O103 2.52"}, "bader_charges_e": {"O103": -1.26, "Sn115": 2.63}, "gap_eV": {"r²SCAN+rVV10": 1.43, "HSE06-D3(BJ)": 2.41}, "band_edges_from_the_vacuum_eV": {"r²SCAN+rVV10": {"highest_filled": -7.86, "lowest_empty": -6.43}, "HSE06-D3(BJ)": {"highest_filled": -8.68, "lowest_empty": -6.27}}, "dipole_e_Å": -0.04}, {"state": "the arriving gas", "is": "a molecule of HF", "lengths_Å": {"F149–H150": 0.92}, "stiff_vibrations_per_cm": [4055], "bonded_neighbours_Å": {"F149": "H150 0.92", "H150": "F149 0.92"}, "bader_charges_e": {"F149": -0.77, "H150": 0.77}, "homo_lumo_gap_eV": {"r²SCAN+rVV10": 9.72, "HSE06-D3(BJ)": 10.73}}, {"state": "the surface after the step", "is": "a minimum", "energy_eV": 0.41, "lengths_Å": {"Sn115–F149": 2.05, "F149–H150": 1.3, "O103–H150": 1.0, "Sn115–O103": 3.45}, "stiff_vibrations_per_cm": [2945], "bonded_neighbours_Å": {"O103": "H150 1.00, Sn85 2.04, Sn90 2.04", "Sn115": "F147 1.98, F145 1.98, F149 2.05, O133 2.17, O138 2.17, O132 2.27, O127 2.27", "F149": "Sn115 2.05", "H150": "O103 1.00"}, "bader_charges_e": {"O103": -1.32, "Sn115": 2.65, "F149": -0.78, "H150": 0.71, "sum over the atoms from the gas": -0.08}, "gap_eV": {"r²SCAN+rVV10": 1.22, "HSE06-D3(BJ)": 2.21}, "band_edges_from_the_vacuum_eV": {"r²SCAN+rVV10": {"highest_filled": -7.77, "lowest_empty": -6.55}, "HSE06-D3(BJ)": {"highest_filled": -8.62, "lowest_empty": -6.41}}, "dipole_e_Å": -0.15}]}, "structures": {"about": "Positions in Å of the reacting groups and the atoms that hold them, with the vacuum along +z. The minima and saddles are r²SCAN+rVV10's. The slab is periodic in its plane, so two bonded atoms may be printed a cell apart.", "the surface before the step": "Sn85 11.05 3.63 14.11; Sn90 8.52 1.87 14.11; O103 9.78 2.75 15.47; Sn115 9.78 2.75 17.99; O127 10.39 4.73 17.57; O132 7.72 2.85 17.56; O133 11.85 2.65 17.56; O138 9.17 0.78 17.57; F145 9.09 3.72 19.64; F147 10.47 1.78 19.64", "the surface after the step": "Sn85 11.10 3.67 13.95; Sn90 8.47 1.83 13.96; O103 9.98 2.47 15.17; Sn115 9.67 2.90 18.58; O127 10.54 4.98 18.28; O132 7.42 2.80 18.29; O133 11.65 2.74 17.68; O138 9.16 0.99 17.68; F145 8.99 3.89 20.16; F147 10.43 1.81 20.04; F149 9.06 3.77 16.83; H150 9.61 3.00 15.94"}, "run_times": ["search for the lowest product with the learned potential PET-MAD and D3(BJ), 3 runs (146 to 150 atoms): 432 to 924 s each on 16 vCPUs (AMD EPYC, Intel Xeon).", "r²SCAN+rVV10 relaxation in VASP, with the learned potential PET-MAD choosing the steps (144 atoms): 1,036 s on 16 vCPUs (AMD EPYC).", "r²SCAN+rVV10 single point in VASP, after a rough start in RPBE, 6 runs (144 to 150 atoms): 334 to 787 s each on 32 vCPUs (AMD EPYC, Intel Xeon).", "r²SCAN+rVV10 relaxation of a molecule in VASP, with the learned potential PET-MAD choosing the steps (2 atoms): 112 s on 8 vCPUs (AMD EPYC).", "r²SCAN+rVV10 single point of a molecule in VASP, after a rough start in RPBE (2 atoms): 94 s on 8 vCPUs (AMD EPYC).", "r²SCAN+rVV10 relaxation in VASP, with the learned potential PET-MAD choosing the steps, 5 runs (146 to 150 atoms): 506 to 1,833 s each on 32 vCPUs (AMD EPYC, Intel Xeon).", "relaxations with the learned potential PET-MAD and D3(BJ) (148 atoms): 553 s on 8 vCPUs (AMD EPYC).", "search for the step's paths with the learned potential PET-MAD and D3(BJ), 2 runs (150 atoms): 4,376 to 9,028 s each on 16 vCPUs (AMD EPYC).", "starts for a second search with the learned potential PET-MAD and D3(BJ), 2 runs (150 atoms): 358 to 412 s each on 8 vCPUs (AMD EPYC, Intel Xeon).", "searches for saddles and their ends with a learned potential, and not DFT, 2 runs (150 atoms): 25 to 61 s each on one shared H100.", "rev-vdW-DF2 single point of a molecule in VASP, after a rough start in RPBE (2 atoms): 34 s on 8 vCPUs (AMD EPYC).", "RPBE single point of a molecule in VASP, after a rough start in RPBE (2 atoms): 20 s on 8 vCPUs (AMD EPYC).", "HSE06-D3(BJ) single point of a molecule in VASP, after a rough start in RPBE (2 atoms): 30 s on 8 vCPUs (AMD EPYC).", "rev-vdW-DF2 single point in VASP, after a rough start in RPBE, 2 runs (148 to 150 atoms): 830 to 1,021 s each on 16 vCPUs (AMD EPYC, Intel Xeon).", "RPBE single point in VASP, after a rough start in RPBE, 2 runs (148 to 150 atoms): 872 to 959 s each on 16 vCPUs (AMD EPYC, Intel Xeon).", "HSE06-D3(BJ) single point in VASP, after a rough start in RPBE, 2 runs (148 to 150 atoms): 1,707 to 2,465 s each on 32 vCPUs (AMD EPYC).", "r²SCAN+rVV10 force constants by finite differences in VASP, 2 runs (148 to 150 atoms): 4,671 to 7,693 s each on 32 vCPUs (AMD EPYC).", "r²SCAN+rVV10 force constants by finite differences in VASP (2 atoms): 263 s on 8 vCPUs (AMD EPYC)."]}